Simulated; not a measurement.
{"formula": "BaPuO2", "space_group": "R-3m", "property": "relaxed structure and formation energy", "method": {"name": "r²SCAN+U (U = 1 eV on Pu)", "program": "dft", "known_error": "On 18 oxides and halides of Np and Pu in our tests, each left out of the fit of its elements' energies, it missed measured formation enthalpies by 0.04 eV per atom on average, but, partly against estimated enthalpies, it put some halides 0.05 to 0.27 too low."}, "notes": ["A learned potential took the relaxation's first steps, and DFT finished it. No distortion of lower symmetry was looked for, except any that an order of spins or orbitals brings, so the crystal may be unstable against one.", "The values with spin–orbit coupling rest on a further run, with no atom moved and the spins started along c. All the others leave it out.", "The hull is built from a list of measured and predicted phases of these elements, in the same method. Most of those were relaxed by a learned potential and then loosely by DFT, which in a few left the potential's cell as it was.", "The energies of the metals with a U, and of O₂, F₂ and Cl₂, each have a shift that is fitted to measured formation enthalpies.", "The density takes Pu's mass number as 244.", "The states at the Fermi level are averaged over about 0.1 eV.", "The formation energy is relative to bcc Ba, Pu's fitted energy and O₂'s fitted energy.", "Our list of phases has no other structure of this formula, so none was compared.", "The moments on plutonium are the spins alone, without the orbital moment, which opposes the spin and is usually as large or larger. The real moments on plutonium, and their order, may be quite different, and in many such metals they vanish. With five 5f electrons plutonium's real moment is about 1 μB at most, and with six it is zero, so a larger spin here doesn't mean a larger real moment.", "Plutonium has no stable isotope, so this crystal is radioactive.", "The formation energy isn't corrected for spin–orbit coupling.", "r²SCAN+U can choose the wrong magnetic order, or give one to a crystal that really has none."], "caution": "Some of these results are doubtful; see the notes after them.", "structure": {"cell": {"a": 3.671, "c": 18.54}, "sites": [["Ba", "3a", 0, 0, 0], ["Pu", "3b", 0, 0, 0.5], ["O", "6c", 0, 0, 0.2311]], "relaxed_in": "r²SCAN+U (U = 1 eV on Pu)", "before_relaxation": {"source": "a calculated one from the Alexandria database", "space_group": "R-3m", "cell": {"a": 3.644, "c": 18.803}, "sites": [["Ba", "3a", 0, 0, 0], ["Pu", "3b", 0, 0, 0.5], ["O", "6c", 0, 0, 0.2306]]}}, "values": {"formation_energy_eV_per_atom": -2.863, "energy_above_hull_meV_per_atom": 57, "band_gap_eV": 0.0, "states_at_fermi_level_per_eV_per_atom": 0.32, "unenhanced_sommerfeld_coefficient_mJ_per_K2_per_mol_of_atoms": 0.76, "density_g_per_cm3": 9.52, "volume_Å3_per_atom": 18.03, "magnetic_order": "antiferromagnetic", "kind_of_order_is_decided_in_this_method": true, "net_moment_μB_per_formula_unit": 0.0, "band_gap_with_spin_orbit_eV": 0.0, "states_at_fermi_level_with_spin_orbit_per_eV_per_atom": 0.31, "dimensions_of_bonding": 3, "is_polar": false, "nearest_neighbours_Å": {"Pu–O": 2.43, "Ba–O": 2.84}, "neighbours": {"Ba": "6 O at 2.84 Å [BaO₆ octahedron, angles 80 to 100°]", "Pu": "6 O at 2.43 Å [PuO₆ octahedron, angles 82 to 98°]", "O": "3 Pu at 2.43 Å and 3 Ba at 2.84 Å"}, "shortest_distances_of_other_pairs_Å": {"Ba–Ba": 3.67, "Pu–Pu": 3.67, "Ba–Pu": 3.75}, "lowest_mixture_of_other_formulas": [{"formula": "BaPu2O4", "space_group": "Pnma", "share_of_atoms": 0.875, "formation_energy_eV_per_atom": -3.338, "structure_is_by_analogy": true}, {"formula": "Ba", "share_of_atoms": 0.125}], "energy_above_that_mixture_meV_per_atom": 57}, "notes_on_the_results": {"notes": ["Through its 6 O, Ba shares edges with 6 Ba and 6 Pu, and corners with 6 Pu. Through its 6 O, Pu shares edges with 6 Ba and 6 Pu, and corners with 6 Ba.", "An order of the f orbitals strains the crystal by up to 0.5%, which is averaged out in the structure that is given. Before that averaging, Pu has 6 O (4 at 2.43 and 2 at 2.45 Å).", "Occupations of the f shells' natural orbitals, out of 1 for each spin, with U = 1 eV on Pu: Pu, majority 0.99 × 2, 0.98 × 2, 0.97, 0.13, 0.09 and minority 0.06, 0.04 × 2, 0.02 × 3, 0.01. These 5f orbitals are found without spin–orbit coupling, which would mix them, so the real states are combinations of them.", "The electrons with a U may settle in several states, and this is the lowest that a search found in this cell. The orbitals with a U have less symmetry than the starting structure, and the atoms were free to follow.", "The crystal comes out as a metal with its U, which suits insulators: a U favours moments, and an order of charges or orbitals that would open a gap can be missed."]}, "run_times": {"relaxation_and_ground_state": ["The learned potential PET-OMat, first guess at the structure, which DFT may not use (4 atoms): 7 s on 4 vCPUs (AMD EPYC).", "r²SCAN+U single point, 14 runs (spin-polarised): from 6 s (4 atoms, 196 k-points) to 42 s (8 atoms, 128 k-points, light settings) on 4 vCPUs (AMD EPYC), summing to 4.3 min.", "r²SCAN+U single point, 4 runs (spin-polarised): from 21 s (16 atoms, 64 k-points, light settings) to 2.4 min (8 atoms, 1,458 k-points) on 16 vCPUs (Intel Xeon), summing to 3.8 min.", "r²SCAN+U search for the lowest filling of the orbitals, 3 runs (spin-polarised, light settings): from 8 s (8 atoms, 16 k-points) to 36 s (4 atoms, 32 k-points) on 4 vCPUs (AMD EPYC), summing to 60 s.", "r²SCAN+U relaxation (4 atoms, 500 k-points, spin-polarised, 8 steps): 1.9 min on 4 vCPUs (AMD EPYC).", "r²SCAN+U relaxation, 4 runs (spin-polarised): from 40 s (4 atoms, 500 k-points, 4 steps) to 9.3 min (8 atoms, 1,458 k-points, 6 steps) on 16 vCPUs (Intel Xeon), summing to 20 min.", "r²SCAN+U single point with band energies (8 atoms, 1,458 k-points, bands at 446 k-points, spin-polarised): 4.5 min on 16 vCPUs (Intel Xeon).", "r²SCAN+U single point with density of states (8 atoms, 128 k-points, 1,024-point k-mesh for the density of states, spin-polarised): 38 s on 16 vCPUs (Intel Xeon).", "r²SCAN+U+SOC single point with density of states (8 atoms, 128 k-points, 1,024-point k-mesh for the density of states): 2.6 min on 16 vCPUs (AMD EPYC).", "Together these used 8.8 vCPU-hours."]}}